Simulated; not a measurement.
{"material": "amorphous Bi₆₇W₃₃ oxide", "nominal_atomic_percent": {"Bi": 22.37, "O": 66.61, "W": 11.02}, "how_its_cells_were_made": "The learned potential PET-MAD-S 1.6 cooled 6 melts of about 100 atoms (starting temperature 4000 to 4400 K) at 88 to 98 K/ps, with its pressure corrected to DFT's, to 45% of their starting temperature, and then to 300 K in a few ps. VASP, in r²SCAN+rVV10 without spin, then relaxed each glass's atoms and volume at 0 K. Springs kept the hot anions from pairing. So fast a quench leaves more disorder than a real glass has, and the composition may really crystallise or unmix.", "cell": "Number 4 of 6. One cell's values scatter about the glass's.", "atoms_in_the_cell": {"Bi": 22, "O": 66, "W": 11}, "structure": {"method": "A learned potential's quench, last relaxed in r²SCAN+rVV10 by our DFT code.", "cubic_cell_side_angstrom": 12.354, "positions_angstrom": {"Bi": [[11.88, 6.4, 11.41], [3.87, 0.65, 10.72], [8.15, 2.21, 9.44], [6.13, 5.78, 2.83], [8.33, 2.83, 2.79], [6.82, 7.6, 6.68], [5.27, 4.72, 9.33], [1.85, 3.54, 7.55], [8.85, 4.73, 11.83], [5.11, 10.91, 0.86], [4.25, 9.71, 7.63], [1.88, 1.79, 1.38], [5.86, 0.7, 3.9], [10.85, 9.36, 4.93], [7.5, 4.05, 6.04], [6.83, 11.26, 10.07], [5.75, 3.06, 0.09], [11.79, 2.52, 10.86], [3.73, 6.26, 5.64], [4.23, 7.4, 0.02], [9.84, 5.84, 8.22], [8.26, 8.44, 1.14]], "O": [[3.23, 0.56, 0.41], [8.3, 4.91, 4.04], [7.98, 2.42, 0.25], [9.91, 5.92, 10.38], [12.15, 7.21, 9.07], [6.88, 4.02, 1.89], [4.14, 2.32, 2.82], [4.59, 7.75, 3.94], [6.92, 2.5, 4.34], [1.48, 3.05, 9.99], [5.1, 0.22, 8.69], [5.33, 5.97, 0.93], [8.1, 6.66, 2.26], [3.42, 9.92, 5.49], [5.68, 0.07, 6.2], [3.14, 9.79, 2.54], [4.77, 10.93, 11.08], [11.38, 4.16, 7.86], [1.57, 5.7, 10.99], [7.1, 1.02, 2.05], [4.3, 3.04, 10.38], [11.55, 4.37, 11.91], [9.64, 0.27, 1.17], [7.73, 6.93, 8.93], [9.69, 8.35, 3.24], [8.61, 4.07, 8.12], [2.56, 3.49, 0.14], [1.45, 6.38, 6.89], [8.87, 9.92, 6.15], [10.3, 7.42, 5.46], [6.32, 9.32, 8.96], [2.23, 8.74, 8.38], [6.13, 9.88, 6.25], [6.9, 4.12, 10.84], [10.6, 5.95, 3.21], [4.64, 7.74, 7.2], [7.79, 12.1, 4.78], [9.6, 2.98, 5.68], [7.5, 7.7, 4.52], [0.26, 1.55, 0.12], [3.31, 4.12, 6.1], [12.29, 8.45, 3.36], [4.15, 5.39, 11.06], [12.28, 8.86, 6.65], [7.2, 11.27, 0.37], [8.59, 0.42, 10.93], [3.08, 1.69, 7.73], [5.66, 8.85, 0.76], [10.43, 7.78, 0.79], [8.01, 9.49, 10.82], [12.09, 1.84, 6.52], [5.84, 1.06, 11.47], [4.27, 1.89, 5.39], [7.77, 7.14, 11.75], [8.56, 5.99, 6.15], [1.76, 2.97, 4.04], [3.96, 4.89, 3.76], [5.38, 7.52, 10.56], [9.55, 3.16, 10.6], [7.8, 11.9, 7.8], [5.63, 10.46, 3.48], [3.06, 4.7, 8.84], [5.82, 2.72, 7.69], [9.93, 1.56, 8.31], [5.8, 5.75, 6.05], [0.33, 6.53, 1.38]], "W": [[2.62, 4.26, 10.85], [7.09, 8.02, 10.23], [0.85, 7.8, 7.76], [4.8, 1.32, 7.27], [8.15, 0.54, 0.38], [11.4, 7.3, 2.3], [10.67, 2.66, 7.08], [3.46, 3.19, 4.25], [4.2, 9.5, 3.91], [7.52, 11.1, 6.25], [8.97, 6.69, 4.29]]}}, "density": {"method": "The volume that VASP's r²SCAN+rVV10 gave after the learned potential's quench.", "known_error": "It was 4% from the measured density (root mean square) in 45 oxide glasses and dense films.", "caution": "Some of these results are doubtful; see the notes after them.", "g_per_cm3": 6.76, "notes_on_the_results": {"caution": ["In this cell, 11% of the volume lies over 2.2 Å from any atom, where another cell of this glass has 1%. Such holes can put the density, the conductivity and the dielectric constants far under a dense film's."]}}, "thermal_conductivity": {"method": "Calculated by the harmonic theory of Allen and Feldman, in r²SCAN+rVV10 without spin, by our plane-wave PAW DFT code. That relaxed the cell's atoms again at its volume, to 0.003 eV/Å, and found its force constants by perturbation theory, at 500 eV and Γ. They were interpolated to 4×4×4 wavevectors, with the long-ranged forces of the Born charges. A mode's diffusivity sums its couplings to the others by the heat flux, and we gave that sum's delta function a Gaussian's standard deviation of 0.91 meV, which is four spacings of the lower half of the modes. The modes have Bose–Einstein statistics, and the structure is frozen at every temperature. Anharmonicity, the long free paths of sound waves, any electrons' heat and a film's interfaces are left out.", "known_error": "It usually reads low, and it failed its check on films. For about 55 bulk oxide glasses at room temperature, it gave a median 0.8 of the measured value, and 0.65 to 1.1 for eight in ten. About a quarter of those were measured as diffusivities, which we multiplied by our own heat capacities. For 19 oxide and nitride films the median was 0.8 too, but that range was 0.5 to 1.6, and it predicted the changes between one laboratory's films no better than assuming none. In–Zn and In–Ga–Zn oxides read 0.45 to 0.75, and no oxide of Hf or Zr could be checked. Other temperatures are nearly unchecked, and the cold values can be much lower still, as Si₃N₄'s was at 100 K.", "cautions": ["Some of these results are doubtful; see the notes after them."], "at_300_k_w_per_m_k": 0.342, "along_x_y_and_z_at_300_k_w_per_m_k": [0.268, 0.361, 0.396], "by_temperature_w_per_m_k": {"100 K": 0.199, "150 K": 0.252, "200 K": 0.292, "250 K": 0.32, "300 K": 0.342, "400 K": 0.369, "500 K": 0.385, "600 K": 0.394}, "notes_on_the_results": {"cautions": ["In this cell, some interpolated modes away from Γ are imaginary, and are left out."]}}, "dielectric_response": {"method": "Perturbation theory in r²SCAN+rVV10 by our DFT code, on a shifted 2×2×2 mesh, with the ions' part from the harmonic modes at Γ. One soft mode can dominate that part in a cell.", "known_error": "These weren't themselves checked against measurements. In 356 oxide cells both constants were a median 2% above those of a method in VASP, whose static constant erred by about 25% against measured oxides. That one was 1.6 to 1.8 times too high for five of nine films with much La or Zr, and only 0.4 to 0.6 of the four highest measured constants, those of Nb₂O₅, SrTa₂O₆, LaLuO₃ and a bismuth borate.", "electronic_dielectric_constant": 3.94, "static_dielectric_constant": 20.0, "mean_born_charges_e": {"Bi": 4.0, "O": -2.17, "W": 4.99}}, "run_times": ["r²SCAN+rVV10 relaxation, perturbation theory with a field and Allen–Feldman sums in our DFT code (99 atoms): 880 s on 16 vCPUs (AMD EPYC)."]}